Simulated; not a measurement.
{"series": "Films of Mg2Ni3Si (space group R-3m) with diffuse faces", "what_changes": "the face and the current's direction", "about": "These values are gathered from the members' own records, and the series may have further members that aren't given here. A pair of members is compared in the methods that have both. The methods disagree on it if two put it in opposite orders, each by more than any stated margin, and it's otherwise too close to tell if one is within that margin. Signs are counted likewise. A percentage is null where the mean size is within the margin. Agreement between methods doesn't show that they're right.", "quantities": [{"quantity": "the resistivity at 10 nm and 295 K, in µΩ cm", "methods_and_checks": ["Plane-wave PAW DFT, on perfect crystals, each at its functional's own 0 K lattice. Each film or square line is a flawless single crystal at 295 K, with the bulk's bands, and with walls that are assumed to scatter every electron diffusely. Grain boundaries, liners, surface states and confinement are left out, so the narrowest widths only show that model's limit. It's solved in the relaxation-time approximation, in which each state takes the transport time of the nearest patch of the Fermi surface in the bulk's full Boltzmann solution for scattering by phonons. A mean is over 192 evenly spread orientations, as for long grains in series. This model passed its lab check on elemental metals' films. With diffuse faces the main method differed from 16 measured rises in resistivity of thin single-crystal films, of 6 elemental metals and nearly all from one laboratory, by 39% on average (12 too low), where our limit for passing is 50%, and gave about half of the one magnet's. It differed from 12 less certain values by a factor of 1.5 on average. An earlier study of this model missed a stricter limit on more films. Lines are unchecked. No compound has a firm check. The indices count a conventional cell whose a, b and c are 4.95, 4.95 and 10.97 Å."], "members": [{"member": "(0001), with the current along [11-20]", "r²SCAN": 47.9, "PBEsol": 50.3, "RPBE": 53.0}, {"member": "(0001), with the current at right angles to [11-20]", "r²SCAN": 47.9, "PBEsol": 50.3, "RPBE": 53.0}, {"member": "(10-10), with the current along [-12-10]", "r²SCAN": 34.9, "PBEsol": 36.2, "RPBE": 38.3}, {"member": "(10-10), with the current at right angles to [-12-10]", "r²SCAN": 10.6, "PBEsol": 11.0, "RPBE": 11.6}, {"member": "(11-20), with the current along [1-10-1]", "r²SCAN": 17.3, "PBEsol": 18.1, "RPBE": 19.4}, {"member": "(11-20), with the current at right angles to [1-10-1]", "r²SCAN": 28.5, "PBEsol": 29.6, "RPBE": 31.2}, {"member": "(10-11), with the current along [01-1-1]", "r²SCAN": 17.4, "PBEsol": 18.2, "RPBE": 19.6}, {"member": "(10-11), with the current at right angles to [01-1-1]", "r²SCAN": 25.6, "PBEsol": 26.7, "RPBE": 28.7}], "agreement": {"margin": 0.3, "all methods": {"on_each_member's_sign": {"agree": 8, "disagree": 0}, "on_each_pair's_order": {"agree": 26, "disagree": 0, "too_close_to_tell": 2}}, "PBEsol against r²SCAN": {"on_each_member's_sign": {"agree": 8, "disagree": 0}, "on_each_pair's_order": {"agree": 26, "disagree": 0, "too_close_to_tell": 2}, "mean_difference": 1.29, "mean_absolute_difference_as_percent_of_the_mean_size": 4.5, "mean_absolute_difference_in_changes_between_members_as_percent_of_their_mean_size": 5.0}, "RPBE against r²SCAN": {"on_each_member's_sign": {"agree": 8, "disagree": 0}, "on_each_pair's_order": {"agree": 26, "disagree": 0, "too_close_to_tell": 2}, "mean_difference": 3.09, "mean_absolute_difference_as_percent_of_the_mean_size": 10.7, "mean_absolute_difference_in_changes_between_members_as_percent_of_their_mean_size": 10.2}}}]}